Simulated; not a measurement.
{"formula": "LaYbAl3O7", "space_group": "P2_1", "property": "Bader charges", "method": {"name": "r²SCAN, with Bader's analysis of the density", "program": "our DFT code", "known_error": "In our tests on over 100 crystals, our DFT code's and VASP's mean charges of an element differed by 0.01 e in the median, and by about 0.3 e at most, in perchlorates, where our DFT code's match a calculation with all the electrons."}, "notes": ["Sites are numbered by element in the order of the structure's list, and are given only where an element's atoms differ by 0.05 e or more.", "A Bader charge is not an oxidation state: in a salt it's usually smaller, and in an alloy it also counts how the atoms share the space.", "Our own script averages the atoms' charges, and gives any maximum of the density on a bond between two like atoms of a non-metal or metalloid to those atoms.", "Electrons between the atoms, as in an electride, count as an atom's unless the density has a maximum there.", "The values leave out spin–orbit coupling.", "The remaining notes are on the crystal's structure and ground state.", "r²SCAN binds trivalent Yb too weakly, by about 0.6 eV for each Yb atom beyond its usual error, and divalent YbCl₂ by 0.4, in our tests against measurement."], "caution": "The crystal's structure or ground state is in some doubt; see the notes after the results.", "structure": {"cell": {"a": 5.163, "b": 7.811, "c": 7.795, "beta": 90.22}, "sites": [["La", "2a", 0.0043, 0, 0.0962], ["Yb", "2a", 0.0208, 0.3228, 0.4175], ["Al", "2a", 0.4589, 0.8057, 0.8852], ["Al", "2a", 0.4643, 0.5181, 0.5984], ["Al", "2a", 0.5004, 0.1609, 0.7567], ["O", "2a", 0.1998, 0.0169, 0.3912], ["O", "2a", 0.2053, 0.2985, 0.1084], ["O", "2a", 0.3053, 0.0034, 0.8512], ["O", "2a", 0.2999, 0.7396, 0.0766], ["O", "2a", 0.3109, 0.3282, 0.6715], ["O", "2a", 0.3152, 0.5592, 0.4006], ["O", "2a", 0.3203, 0.6717, 0.732]], "relaxed_in": "r²SCAN", "starting_structure": "a guess, made by putting other elements into another crystal's structure, and relaxing or resizing it with learned potentials"}, "values": {"mean_charges_e": {"La": 2.19, "Yb": 1.7, "Al": 2.55, "O": -1.65}, "charges_of_unlike_sites_e": {"O1": -1.6, "O2": -1.57, "O3": -1.67, "O4": -1.66, "O5": -1.68, "O6": -1.69, "O7": -1.67}, "mean_basin_volumes_Å3": {"La": 18.6, "Yb": 15.5, "Al": 3.5, "O": 16.1}}, "ground_state": {"method": "r²SCAN", "program": "our DFT code", "energy_above_hull_meV_per_atom": 22, "magnetic_order": "none"}, "notes_on_the_results": {"notes": ["The remaining notes are on the crystal's structure and ground state.", "r²SCAN puts ytterbium's filled 4f states too high, which often closes a gap. In that functional the crystal's electrons nearly fill whole bands, so the real one may well be a semiconductor.", "Spin–orbit coupling takes the ground state's density of states at the Fermi level from 0.16 to 1.74 per eV per atom. So large a change may come from a sharp peak, and is then unreliable."]}, "run_times": {"this_property": ["Our DFT code, r²SCAN single point with Bader charges (24 atoms, 300 k-points): 92 s on 16 vCPUs (Intel Xeon)."]}}